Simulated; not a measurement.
{"formula": "CuAlTeSe", "space_group": "Cc", "property": "point defect", "of": {"defect": "Ce on Cu's site"}, "method": {"name": "r²SCAN supercell at one k-point, searched from several starting structures in PBEsol, corrected for its size, and set against HSE06's band edges", "program": "VASP 6.6.1, with our DFT code for the band edges and the permittivity, and pydefect 0.10.1 for the correction", "known_error": "Levels of a 4f shell weren't checked against measurement, but in r²SCAN Eu's lay 1.1 and 2.9 eV nearer the valence band, in two crystals, than an empirical model of spectra puts them; formation energies were 0.5 eV off for Schottky and Frenkel pairs, nearly all in halides, and a like calculation of neutral oxygen vacancies was 0.8 eV off."}, "notes": ["Charges from +3 to −3 were calculated, in a supercell of 48 atoms whose images lie 10.8 Å apart. There, at one mean-value k-point, away from Γ, VASP relaxed 32 defect structures with PBEsol, and then, with r²SCAN, the best at each charge that the defect held. A relaxation stops, often at its first step in the second functional, once it is predicted to gain under 4 meV more in the first or 8 meV in the second, and that gain is counted. One that runs out of steps may have up to 50 meV left. The size correction (after Kumagai and Oba) uses a static permittivity of 9.6 to 9.9 by axis.", "The band edges are HSE06's, by our DFT code, 2.2 eV apart. Aligned by the mean electrostatic potential, HSE06's valence-band top lies 0.59 eV below r²SCAN's, and its conduction-band bottom 0.06 eV above r²SCAN's, whose gap is 1.52 eV with the supercell's settings. These values leave out spin–orbit coupling, which narrows the ground state's gap by 0.05 eV. Unless it is said below, a deep level stays put while those edges move, so its depth changes by that edge's shift.", "Each charge's spin was chosen at a k-point that splits degenerate levels, and in PBEsol unless another came close there, so a higher one may be the true one. Only the nearest neighbours are listed, so longer bonds may be left out.", "The remaining notes are on the crystal's structure and ground state.", "r²SCAN puts Cu's and Ag's filled d levels too high, so such a compound's gap is typically 0.6 to 1.1 eV too narrow, and can close."], "caution": "Some of these results are doubtful; see the notes after them.", "structure": {"cell": {"a": 8.228, "b": 8.225, "c": 7.037, "beta": 124.99}, "sites": [["Cu", "4a", 0, 0.1375, 0], ["Al", "4a", 0.0245, 0.3869, 0.499], ["Te", "4a", 0.1355, 0.1218, 0.7498], ["Se", "4a", 0.1385, 0.3758, 0.2491]], "relaxed_in": "r²SCAN", "starting_structure": "a calculated one from the Open Quantum Materials Database"}, "values": {"stable_charges": null, "transition_levels": null, "formation_energy_with_fermi_level_at_valence_band_top_eV": null, "formation_energy_with_fermi_level_in_mid_gap_eV": null}, "ground_state": {"method": "r²SCAN", "program": "our DFT code", "energy_above_hull_meV_per_atom": 16, "magnetic_order": "none"}, "notes_on_the_results": {"notes": ["The defect's levels aren't settled, since at a charge of +1 a run didn't finish or didn't settle.", "The study goes on without counting those runs of the defect, so none of the numbers below is settled. As the Fermi level rises through the gap, the defect's charge goes from +2 to +1, then 0, then −2. (+2/+1) lies 1.17 eV above the valence-band top and 0.99 eV below the conduction-band bottom. (+1/0) lies 1.46 eV above the valence-band top and 0.71 eV below the conduction-band bottom. (0/−2) lies 2.06 eV above the valence-band top and 0.10 eV below the conduction-band bottom. It takes more than one electron at once, but there the charge −1 lies 0.06 eV higher, so near that a negative U isn't shown.", "At a charge of +2, with one unpaired electron and 95% of the atoms' spin on one Ce, it has 2 Se at 2.80 to 2.86 Å, 2 Te at 3.02 to 3.41 Å and 1 Cu at 3.12 Å, where Cu had 2 Se at 2.44 Å and 2 Te at 2.57 Å, and lies 1.1 Å off the site. At a charge of +1, with two unpaired electrons and 85% of the atoms' spin on one Ce, it has 2 Se at 2.85 Å, 3 Te at 3.07 to 3.60 Å, 1 Al at 3.12 Å and 1 Cu at 3.20 Å, where Cu had 2 Se at 2.44 Å and 2 Te at 2.57 Å, and lies 1.1 Å off the site. At a charge of 0, with one unpaired electron and 96% of the atoms' spin on one Ce, it has 2 Se at 2.82 to 2.87 Å, 2 Te at 3.06 to 3.25 Å, 2 Al at 3.07 to 3.32 Å and 1 Cu at 3.26 Å, where Cu had 2 Se at 2.44 Å and 2 Te at 2.57 Å, and lies 1.0 Å off the site, and 2 Se atoms have moved 0.6 to 0.8 Å away from the defect's site. At a charge of −2, with one unpaired electron and 94% of the atoms' spin on one Ce, it has 2 Se at 2.88 to 2.90 Å, 3 Al at 3.07 to 3.24 Å, 2 Te at 3.07 to 3.31 Å and 1 Cu at 3.17 Å, where Cu had 2 Se at 2.44 Å and 2 Te at 2.57 Å, and lies 1.0 Å off the site, and one Al atom has moved 1.4 Å towards the defect's site.", "Formation energy, not settled: 3.48 eV with the Fermi level in mid-gap (1.32 eV at the valence-band top and 3.75 eV at the conduction-band bottom), under the conditions of growth that favour the defect most, with chemical potentials, counted from the elements at 0 K, of −4.20 eV for Ce and 0.00 eV for Cu, in equilibrium with elemental Cu, solid CuAlSe₂ from the Materials Project, solid CuAlTe₂ from the Materials Project, solid Ce₉Al₅Se₂₁ (structure by analogy) and solid Al₂TeSe₂ (structure by analogy). These energies put the crystal 16 meV per atom above its competing phases of other formulas, which is within the functional's error, so it is taken as level with them, which narrows the chemical potentials' range or fixes them.", "At a charge of +1 the defect can capture a hole from the valence-band top, which frees 1.17 eV. Its luminescence isn't settled, since its levels aren't, so these numbers are only for information. The atoms then move, by 5.0 amu^½ Å in mass-weighted distance, and give 0.33 eV to phonons, so the emission peaks at 0.84 eV. By the forces that set off that motion, the phonons' mean energy is 10 meV, and so the Huang–Rhys factor is 34. That makes the band 0.13 eV wide at half its height in the cold, and 0.31 eV at 300 K. The two states' parabolas cross 0.54 eV up, which is the classical barrier to capture without light. Any error in HSE06's gap passes into these energies.", "At a charge of +3, +1 and −2 at least one starting structure didn't settle, or rearranged the whole cell, and is left out. Where Ce has a partly filled d or f shell, its levels are less sure, since r²SCAN misplaces such a shell. Spin–orbit coupling is left out, though it is strong in the f shell of Ce. That near the conduction-band bottom, and at so high a charge, (0/−2) may not lie in the gap at all, given the error of the correction for the cell's size."]}, "run_times": {"this_property": ["Our DFT code, r²SCAN single point (8 atoms, 60 k-points): 10 s on 4 vCPUs (Intel Xeon).", "Our DFT code, HSE06 single point with band energies (8 atoms, 60 k-points, bands at 3 k-points): 89 s on 16 vCPUs (Intel Xeon).", "Our DFT code, r²SCAN single point with band energies (8 atoms, 100 k-points, bands at 4 k-points): 20 s on 4 vCPUs (Intel Xeon).", "Our DFT code, r²SCAN DFPT Γ-point phonons, permittivity and Born charges with their ground state (8 atoms, 75 k-points, 320-point k-mesh for the density and further k-points of its own for the field's response): 83 s on 16 vCPUs (AMD EPYC).", "pydefect, finite-size charge corrections, 36 runs: 1 to 3 s each on 4 vCPUs, summing to 84 s.", "Its runs, timed or not, include those on the perfect crystal, and any on an element, but not those behind its hull of competing phases."]}}